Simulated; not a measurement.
{"formula": "TaNbZn", "space_group": "Cmme", "property": "relaxed structure and formation energy", "method": {"name": "r²SCAN", "program": "dft", "known_error": "On alloys and other crystals with few anions or none in our tests, it missed measured formation enthalpies by 0.05 eV per atom and volumes by 1.5% on average. Its competing phases and elements may have used any of our builds. Put on one zero, their energies agreed within 0.13 meV per atom in nine of ten, but about one magnetic run in fifty ended in another state."}, "notes": ["The values with spin–orbit coupling rest on a further run, with no atom moved. All the others leave it out.", "The hull is built from a list of measured and predicted phases of these elements, in the same method. Most of those were relaxed by a learned potential and then loosely by DFT, which in a few left the potential's cell as it was.", "In our tests the cohesive energies of 22 transition metals missed by 0.4 eV per atom on average, and a compound carries its elements' errors in proportion.", "The states at the Fermi level are averaged over about 0.1 eV.", "The formation energy is relative to bcc Ta, bcc Nb and hcp Zn.", "Our list of phases has no other structure of this formula, so none was compared."], "structure": {"cell": {"a": 3.414, "b": 4.376, "c": 13.533}, "sites": [["Ta", "4g", 0, 0.25, 0.0871], ["Nb", "4g", 0, 0.25, 0.7365], ["Zn", "4g", 0, 0.25, 0.4265]], "relaxed_in": "r²SCAN", "before_relaxation": {"source": "a calculated one from the Alexandria database", "space_group": "C2/m", "cell": {"a": 4.455, "b": 3.405, "c": 13.665, "beta": 91.48}, "sites": [["Ta", "4i", 0.2436, 0, 0.4139], ["Nb", "4i", 0.2679, 0, 0.7609], ["Zn", "4i", 0.2114, 0, 0.0755]]}}, "values": {"formation_energy_eV_per_atom": -0.023, "energy_above_hull_meV_per_atom": 107, "cohesive_energy_eV_per_atom": 5.31, "band_gap_eV": 0.0, "states_at_fermi_level_per_eV_per_atom": 0.77, "unenhanced_sommerfeld_coefficient_mJ_per_K2_per_mol_of_atoms": 1.81, "density_g_per_cm3": 11.15, "volume_Å3_per_atom": 16.85, "magnetic_order": "none", "formation_energy_with_spin_orbit_eV_per_atom": -0.024, "band_gap_with_spin_orbit_eV": 0.0, "states_at_fermi_level_with_spin_orbit_per_eV_per_atom": 0.79, "dimensions_of_bonding": 3, "is_polar": false, "nearest_neighbours_Å": {"Zn–Zn": 2.62, "Nb–Nb": 2.78, "Ta–Ta": 2.78}, "neighbours": {"Ta": "10 Ta at 2.78 to 3.41 Å and 4 Nb (2 at 2.93 and 2 at 3.24 Å)", "Nb": "6 Nb (4 at 2.78 and 2 at 3.41 Å), 4 Zn (2 at 2.79 and 2 at 3.11 Å) and 4 Ta (2 at 2.93 and 2 at 3.24 Å)", "Zn": "8 Zn (2 at 2.62, 4 at 2.78 and 2 at 2.96 Å) and 4 Nb (2 at 2.79 and 2 at 3.11 Å)"}, "lowest_mixture_of_other_formulas": [{"formula": "Nb6Zn7", "space_group": "R-3m", "share_of_atoms": 0.619, "formation_energy_eV_per_atom": -0.204, "structure_is_from": "the Materials Project"}, {"formula": "Ta", "space_group": "P-42_1m", "share_of_atoms": 0.302, "formation_energy_eV_per_atom": -0.01, "lies_below_the_elements_reference": true, "structure_is_from": "the Materials Project"}, {"formula": "Ta2Nb3", "space_group": "C2/m", "share_of_atoms": 0.079, "formation_energy_eV_per_atom": -0.005, "structure_is_by_analogy": true}], "energy_above_that_mixture_meV_per_atom": 107}, "notes_on_the_results": {"notes": ["DFT reaches this structure both by itself and after a learned potential has taken the relaxation's first steps. No distortion of lower symmetry was looked for, except any that an order of spins or orbitals brings, so the crystal may be unstable against one.", "The crystal's relaxation began in space group C2/m with 6 atoms in the primitive cell, and ended within 0.03 Å of the higher symmetry of space group Cmme.", "No lower state came from starting with parallel or opposed spins."]}, "run_times": {"relaxation_and_ground_state": ["The learned potential PET-MAD, first guess at the structure, which DFT may not use (6 atoms): 16 s on 4 vCPUs (AMD EPYC).", "r²SCAN single point, 8 runs (6 atoms): from 10 s (384 k-points, light settings) to 38 s (392 k-points, spin-polarised, light settings) on 4 vCPUs (Intel Xeon), summing to 2.6 min.", "r²SCAN single point, 4 runs (12 atoms, spin-polarised, light settings): from 13 s (196 k-points) to 21 s (192 k-points) on 16 vCPUs (Intel Xeon), summing to 71 s.", "r²SCAN relaxation, 3 runs (6 atoms): from 13 s (384 k-points, 11 steps) to 28 s (392 k-points, 10 steps) on 16 vCPUs, summing to 60 s.", "r²SCAN relaxation (6 atoms, 128 k-points, 5 steps): 11 s on 4 vCPUs (Intel Xeon).", "r²SCAN single point with band energies (6 atoms, 512 k-points, bands at 546 k-points): 13 s on 16 vCPUs (Intel Xeon).", "r²SCAN single point with density of states (6 atoms, 225 k-points, 1,800-point k-mesh for the density of states): 16 s on 16 vCPUs (Intel Xeon).", "r²SCAN+SOC single point with density of states (6 atoms, 225 k-points, 1,800-point k-mesh for the density of states): 44 s on 16 vCPUs (Intel Xeon).", "Together these used 67 vCPU-minutes."]}}